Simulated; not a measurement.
{"formula": "Sr3LaIn2", "space_group": "Pmc2_1", "property": "magnetic moments under pressure", "method": {"name": "r²SCAN, from cells of slightly less and more volume with the shape and atoms relaxed, at 0 K", "program": "dft", "known_error": "In our tests of r²SCAN on three strongly magnetic metals, the net moment's fall with pressure was within 12% of the measured one in two of them, but three times too small in YFe₂, and in 29 crystals whose d ln m/d ln V was 1 or more, another meta-GGA found no magnetic order in half, and typically differed by a factor of two in the rest."}, "caution": "The crystal's structure or ground state is in some doubt; see the notes after the results.", "values": {"log_moment_slope_with_log_volume": null, "hydrostatic_bulk_modulus_GPa": 24.3}, "structure": {"cell": {"a": 5.582, "b": 10.442, "c": 7.682}, "sites": [["Sr", "2a", 0, 0.0586, 0], ["Sr", "2a", 0, 0.321, 0.3558], ["Sr", "2b", 0.5, 0.1772, 0.6978], ["La", "2b", 0.5, 0.4434, 0.0509], ["In", "2a", 0, 0.363, 0.8053], ["In", "2b", 0.5, 0.1519, 0.2458]], "relaxed_in": "r²SCAN", "starting_structure": "a calculated one from the Alexandria database"}, "ground_state": {"method": "r²SCAN", "program": "dft", "energy_above_hull_meV_per_atom": 45, "magnetic_order": "ferromagnetic", "kind_of_order_is_decided_in_this_method": false}, "notes_on_the_results": {"notes": ["With 2% less and more volume (steps of 0.02 in ln V), and the shape and atoms relaxed, in the same magnetic order, the pressure changes by +0.51 and −0.47 GPa, which is a bulk modulus of 24.3 GPa. Each 1% of volume changes a by 0.16%, b by 0.25% and c by 0.58%.", "The moments are too weak for a slope, at 0.044 μB per atom. From the squeezed cell to the stretched one, the integral of the spin density's size is 0.043, 0.044 and 0.038 μB per atom.", "The remaining notes are on the crystal's structure and ground state.", "The magnetic order is undecided, since no order with opposed spins was tried. DFT often gives a metal weak moments that the real one lacks, so this one's may not be real."]}, "run_times": {"this_property": ["r²SCAN relaxation in a fixed cell, 8 runs (12 atoms, 210 k-points, spin-polarised): from 2.9 min (4 steps) to 8.8 min (3 steps) on 16 vCPUs, summing to 47 min."]}}